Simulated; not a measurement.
{"formula": "Zr4TaC4", "space_group": "I4/m", "property": "electric field gradients and quadrupole couplings", "method": {"name": "r²SCAN", "program": "dft", "known_error": "In our tests on 74 crystals, none a known magnet or with a U, 83 quadrupole couplings lay typically 10% from the measured ones, but small ones can be far off, and in four salts with nearly degenerate d orbitals Fe's Mössbauer splittings were mostly 1.6 to 3 times too large."}, "notes": ["The gradients are for atoms at rest. Vzz is the tensor's principal value of largest size. A coupling is the size of eQVzz/h, for the isotope's tabulated quadrupole moment Q (Stone, IAEA, INDC(NDS)-0833, 2021).", "Spin–orbit coupling is left out, which can move the gradients at and beside Ta. In our tests it moved some heavy elements' by next to nothing, and Bi's in Bi₂Se₃ by over half.", "The gradients are those of the magnetic state, whose order, uneven filling of the orbitals or slight distortion can give a site a gradient or an asymmetry that the structure's symmetry forbids. Where it makes a site's atoms differ, the largest is given. An NQR line leaves out the hyperfine field of that order, which would split it."], "caution": "Some of these results are doubtful; see the notes after them.", "structure": {"cell": {"a": 7.302, "c": 4.737}, "sites": [["Zr", "8h", 0.192, 0.3921, 0], ["Ta", "2a", 0, 0, 0], ["C", "8h", 0.0935, 0.7095, 0]], "relaxed_in": "r²SCAN", "starting_structure": "a calculated one from the Alexandria database"}, "values": {"sites": {"Zr": {"Vzz_1e21_V_per_m2": 5.02, "asymmetry": 0.52, "isotope": "91Zr", "quadrupole_coupling_size_MHz": 21.4, "highest_NQR_line_MHz": 6.11}, "Ta": {"Vzz_1e21_V_per_m2": 53.5, "asymmetry": 0.0, "Vzz_axis": "along c", "isotope": "181Ta", "quadrupole_coupling_size_MHz": 4103, "highest_NQR_line_MHz": 879}, "C": {"Vzz_1e21_V_per_m2": -1.0, "asymmetry": 0.41}}}, "ground_state": {"method": "r²SCAN", "program": "dft", "energy_above_hull_meV_per_atom": 73, "magnetic_order": "antiferromagnetic"}, "notes_on_the_results": {"notes": ["By Löwdin's projections, Ta's d orbitals hold 3.72 electrons, and dxy + dx²−y² − (dxz + dyz)/2 − dz² is −0.06, with z along the axis of Vzz. These counts move charge from anions to cations, so they compare only between sites with like neighbours, and to about 0.03 electron. A positive imbalance makes Vzz more positive, but uneven p orbitals, which aren't counted, often outweigh it.", "At Zr and C, a coarser mesh of k-points may change the gradient by up to a quarter, or by 0.04 × 10²¹ V/m² where it is small.", "The remaining notes are on the crystal's structure and ground state.", "Each spin is spread over several atoms or lies between them. The spin density's absolute value adds up to 0.41 μB per formula unit, and the moments within atomic spheres, without their signs, to 0.15. The state that counts as parallel spins has a net moment of 0.34 μB per formula unit. DFT often gives a metal weak moments that the real one lacks, so this one's may not be real."]}, "run_times": {"this_property": ["r²SCAN single point with electric field gradients, 2 runs (18 atoms, spin-polarised): 2.4 min (350 k-points) and 2.8 min (784 k-points) on 4 vCPUs (Intel Xeon).", "r²SCAN single point (18 atoms, 384 k-points, spin-polarised): 2.0 min on 4 vCPUs (Intel Xeon).", "Together these used 29 vCPU-minutes."]}}